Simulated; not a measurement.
{"formula": "Ba3SnO4", "space_group": "Pmn2_1", "property": "Mössbauer parameters", "of": {"nucleus": "119Sn"}, "method": {"name": "r²SCAN", "program": "dft", "known_error": "In our tests its isomer shifts missed 27 measured ones by 0.12 mm/s on average, and its splittings were typically a quarter off, and too large for tin(II)."}, "notes": ["The parameters are for atoms at rest. Velocities are for the γ ray of 23.87 keV. The splitting has the sign of eQVzz, for the excited level's tabulated quadrupole moment Q of −132 mb (Stone, IAEA, INDC(NDS)-0833, 2021).", "The isomer shift is against CaSnO₃ or SnO₂, from the density at the nucleus by a straight line that is fitted to the measured shifts of 27 sites. How well it ranks similar crystals hasn't been tested.", "Spin–orbit coupling is left out, which can move the gradients at and beside Sn. In our tests it moved some heavy elements' by next to nothing, and Bi's in Bi₂Se₃ by over half.", "Where the asymmetry is near 1, the signs and Vzz's axis say little.", "The remaining notes are on the crystal's structure and ground state.", "The gap in r²SCAN is typically 20 to 30% too narrow, by our tests."], "caution": "The crystal's structure or ground state is in some doubt; see the notes after the results.", "structure": {"cell": {"a": 10.451, "b": 5.561, "c": 5.574}, "sites": [["Ba", "2a", 0, 0.2431, 0], ["Ba", "4b", 0.2506, 0.7486, 0.0081], ["Sn", "2a", 0, 0.7514, 0.5087], ["O", "2a", 0, 0.1163, 0.4806], ["O", "2a", 0, 0.7357, 0.8742], ["O", "4b", 0.2491, 0.2394, 0.022]], "relaxed_in": "r²SCAN", "starting_structure": "a calculated one from the Alexandria database"}, "values": {"sites": {"Sn": {"isomer_shift_mm_per_s": 2.4, "quadrupole_splitting_mm_per_s": 2.84, "Vzz_1e21_V_per_m2": -30.0, "asymmetry": 0.96, "Vzz_axis": "at 48° to its shortest bond (to O)"}}}, "ground_state": {"method": "r²SCAN", "program": "dft", "energy_above_hull_meV_per_atom": 74, "magnetic_order": "none"}, "notes_on_the_results": {"notes": ["By Löwdin's projections, Sn's valence shell holds 1.37 s and 1.65 p electrons, of which the p orbital along the axis of Vzz holds 0.74 electrons, and the two across it 0.46 each on average. These counts move charge from anions to cations, so they compare only between sites with like neighbours, and to about 0.03 electron. In our tests such counts followed large changes of a gradient, but not always those of about 10%. In a few test crystals an s electron was worth about +3.6 mm/s of shift, and a p electron −0.4.", "The remaining notes are on the crystal's structure and ground state.", "The crystal's relaxation moved far from the starting structure."]}, "run_times": {"this_property": ["r²SCAN single point with electric field gradients (16 atoms, 144 k-points): 24 s on 4 vCPUs (AMD EPYC).", "r²SCAN single point (16 atoms, 144 k-points): 33 s on 4 vCPUs (AMD EPYC).", "Together these used 3.8 vCPU-minutes."]}}